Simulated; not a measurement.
{"formula": "Sn2SeS", "space_group": "Pmn2_1", "property": "relaxed structure and formation energy", "method": {"name": "r²SCAN+rVV10", "program": "dft", "known_error": "On layered crystals in our tests, it missed measured formation enthalpies by 0.08 eV per atom and volumes by 1.9% on average. Its competing phases and elements may have used any of our builds. Put on one zero, their energies agreed within 0.13 meV per atom in nine of ten, but about one magnetic run in fifty ended in another state."}, "notes": ["A learned potential took the relaxation's first steps, and DFT finished it. No distortion of lower symmetry was looked for, except any that an order of spins or orbitals brings, so the crystal may be unstable against one.", "The values with spin–orbit coupling rest on a further run, with no atom moved. All the others leave it out.", "The hull is built from a list of measured and predicted phases of these elements, in the same method. Most of those were relaxed by a learned potential and then loosely by DFT, which in a few left the potential's cell as it was.", "A label such as Sn1 counts that element's sites, in the structure's order.", "The formation energy is relative to grey Sn, trigonal Se and orthorhombic S₈."], "caution": "Some of these results are doubtful; see the notes after them.", "values": {"formation_energy_eV_per_atom": -0.495, "energy_above_hull_meV_per_atom": 5, "cohesive_energy_eV_per_atom": 3.67, "band_gap_eV": 0.86, "gap_is_direct": false, "least_direct_gap_eV": 1.2, "density_g_per_cm3": 5.59, "volume_Å3_per_atom": 25.9, "magnetic_order": "none", "formation_energy_with_spin_orbit_eV_per_atom": -0.486, "band_gap_with_spin_orbit_eV": 0.83, "least_direct_gap_with_spin_orbit_eV": 1.16, "dimensions_of_bonding": 2, "is_polar": true, "nearest_neighbours_Å": {"Sn–S": 2.62, "Sn–Se": 2.75}, "neighbours": {"Sn1": "3 S (1 at 2.62 and 2 at 2.66 Å), 1 Se at 3.42 Å and 2 Sn at 3.53 Å [SnS₃Se, all to one side, with angles of 79, 91, 99 and 165°; 2 more S at 3.49 Å]", "Sn2": "5 Se (2 at 2.75, 1 at 2.77 and 2 at 3.38 Å) and 2 Sn at 3.53 Å", "Se": "6 Sn (3 at 2.75 to 2.77 and 3 at 3.38 to 3.42 Å)", "S": "3 Sn (1 at 2.62 and 2 at 2.66 Å)"}, "lowest_mixture_of_other_formulas": [{"formula": "SnS", "space_group": "Pnma", "share_of_atoms": 0.5, "formation_energy_eV_per_atom": -0.522, "structure_is_from": "the Materials Project"}, {"formula": "SnSe", "space_group": "Pnma", "share_of_atoms": 0.5, "formation_energy_eV_per_atom": -0.478, "structure_is_from": "the Materials Project"}], "energy_above_that_mixture_meV_per_atom": 5}, "structure": {"cell": {"a": 4.038, "b": 11.342, "c": 4.524}, "sites": [["Sn", "2a", 0, 0.1278, 0], ["Sn", "2a", 0, 0.6364, 0.2549], ["Se", "2a", 0, 0.3952, 0.349], ["S", "2a", 0, 0.9019, 0.8756]], "relaxed_in": "r²SCAN+rVV10", "before_relaxation": {"source": "a calculated one from the Open Quantum Materials Database", "space_group": "Pmn2_1", "cell": {"a": 4.114, "b": 11.548, "c": 4.497}, "sites": [["Sn", "2a", 0, 0.1255, 0], ["Sn", "2a", 0, 0.6348, 0.2612], ["Se", "2a", 0, 0.3948, 0.3433], ["S", "2a", 0, 0.9008, 0.8842]]}}, "notes_on_the_results": {"notes": ["Through its 1 Se and 3 S, Sn1 shares corners with 11 Sn (Sn–Se/S–Sn 63 to 144°). Through its 5 Se, Sn2 shares edges with 8 Sn, and corners with 9 Sn (Sn–Se–Sn 63 to 163°).", "The strongest bonds, judged by their lengths, form layers, and the shortest contact between those is Sn–Se at 3.42 Å.", "Another structure of this formula, one from the Materials Project in space group Pmc2_1, lies 1 meV per atom above the crystal, which counts as a tie, and has nearly the same volume.", "No moments survive from a start with parallel spins.", "The band gap is indirect, from a point near k = (0, 0.5, 0.44) to a point near k = (0.33, 0, 0). The least direct gap lies at a point near k = (0.31, 0, 0). Here k is in the reciprocal axes of the conventional cell.", "At its size, the gap in r²SCAN+rVV10 is typically 20 to 40% too narrow, by our tests, and can be under half the real one."]}, "run_times": {"relaxation_and_ground_state": ["The learned potential PET-MAD, first guess at the structure, which DFT may not use (8 atoms): 10 s on 4 vCPUs (AMD EPYC).", "r²SCAN+rVV10 single point, 2 runs (8 atoms): 9 s (32 k-points) and 20 s (50 k-points, spin-polarised) on 4 vCPUs (AMD EPYC).", "r²SCAN+rVV10 relaxation (8 atoms, 50 k-points, 11 steps): 35 s on 4 vCPUs (AMD EPYC).", "r²SCAN+rVV10 relaxation (8 atoms, 192 k-points, 8 steps): 26 s on 16 vCPUs (AMD EPYC).", "r²SCAN+rVV10 single point with band energies (8 atoms, 50 k-points, bands at 92 k-points): 11 s on 16 vCPUs (AMD EPYC).", "r²SCAN+rVV10 single point with band energies, 3 runs (8 atoms, 50 k-points): from 12 s (bands at 10 k-points) to 17 s (bands at 41 k-points) on 4 vCPUs (AMD EPYC), summing to 43 s.", "r²SCAN+rVV10+SOC single point with band energies (8 atoms, 32 k-points, bands at 16 k-points): 16 s on 16 vCPUs (AMD EPYC).", "Together these used 22 vCPU-minutes."]}}